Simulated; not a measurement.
{"material": "amorphous SiO₂/largely crystalline HfO₂ with an oxide layer of 75% Y and 25% Rb", "family": "dipole layers between amorphous silica and largely crystalline hafnia", "design": {"dopant": "Y", "codopant": "Rb", "share": 25}, "added_cations_1e14_per_cm2": {"Rb": 1.81, "Y": 5.44}, "method": "Learned potentials made this structure. NEP89 quenched the two films, and PET-MAD relaxed them, and then, with every mass set to 25 u, melted the middle of the stack at 5000 K, held it at 3200 K for 4.5 ps, cooled it to 1400 K in 9 ps and then to 100 K, and relaxed it. r²SCAN at 500 eV (PAW, Γ point, dipole correction) then relaxed it for up to 12 steps, towards 0.12 eV/Å. Atoms tagged 0 stayed where the potentials put them, and those tagged 2 moved as one body. The undoped stacks' and crystalline oxides' values were calculated beforehand in the DFT code, with the same PAW files. A threshold shift is the vacuum step of a blank, which is the same stack with a layer of HfO₂, less this stack's.", "check_against_measurements": "This method missed its check: for six elements, differences between mean shifts were 0.32 V off, where 0.25 was allowed and predicting no change gives 0.44. That supports a large change's direction, and not its size. The other quantities are unchecked. No measured shift was compared for Rb. Measured with Y alone, in other stacks: −0.14 V for 0.1 nm of its oxide, and −0.22 V for 0.7 nm (Zheng et al., IEEE Transactions on Electron Devices, 2022).", "limits": "There is no silicon channel, gate metal or fixed charge, and the layer was put at the interface by hand. The potentials have no explicit long-range electrostatics. PET-MAD's energies favour large dipoles more than r²SCAN's do, so it probably exaggerates differences between layers. The slab's free faces can set its gap. The melt's height is fixed by an assumed volume for each oxide, which the added thickness mostly repeats.", "note": "This is one small glass. Its step scatters from glass to glass by 0.6 to 1.2 V, depending on the layer, so only the mean of many is a prediction. A state's shares are as the DFT code divides it among the atoms, and another division would give other shares.", "zero_of_the_shifts": "The blank only adds HfO₂ to HfO₂, which should shift nothing, yet its vacuum step lies 0.26 ± 0.05 V from that of the stack with no layer, for an unknown cause. So the zero of these shifts is unsure by about that much, and those from the blank were mostly more negative than the measured ones.", "threshold_shift_of_all_cells_V": {"mean": -1.014, "standard_error": 0.09, "cells": 125, "mean_from_the_stack_with_no_layer": -0.749}, "r2SCAN": {"vacuum_step_hafnia_less_silica_eV": -1.901, "slab_gap_eV": 4.319, "highest_filled_state_shares": {"Si": 0.03, "O": 0.95, "Hf": 0.0, "Y": 0.01, "Rb": 0.0}, "lowest_empty_state_shares": {"Si": 0.0, "O": 0.39, "Hf": 0.6, "Y": 0.0, "Rb": 0.0}, "threshold_shift_V": -0.501, "largest_force_left_eV_per_angstrom": 0.061, "dopants": {"Rb": {"effective_coordination_number": 6.0, "oxygen_bond_angstrom": 2.93, "share_of_its_oxygens_on_Si": 0.85, "share_of_its_oxygens_on_Hf": 0.15}, "Y": {"effective_coordination_number": 5.12, "oxygen_bond_angstrom": 2.26, "share_of_its_oxygens_on_Si": 0.56, "share_of_its_oxygens_on_Hf": 0.56}}, "Si_O_Si_bridges": 40, "oxygens_on_one_Si": 17, "O_O_bonds": 0}, "structure_from_the_learned_potentials": {"cell_angstrom": [10.5, 10.5, 29.0], "elements": "Si O O O O O Si Si Si O O Si O O O O Si O Si O O Si Si O O O Si O O Si O O Si Si O Si O Si O O Si Si Si O O O O O Si O O O O O O O O O Si O O O Si O Si O Si O O O Si O Hf Hf Hf O O O O O O O O O O O O Hf Hf Hf O O Hf Hf Hf O Hf Hf O Hf Hf O O O O O Hf O O O Hf Hf O Hf O O O Hf O Hf O O O O O O O O Hf O O O O O O Hf Hf Hf O Hf O O O O O O Y Y Y O O Y O O O Rb O Y O Rb O Y", "tags": "111000101110100101011000000101000111100011001001010100101011011010010101222211222112211111121122212121211122111121112212211112222212212122211122111111111111111111", "positions_angstrom": [[0.292, 7.324, 11.615], [8.702, 5.295, 9.805], [5.741, 8.882, 10.029], [1.648, 9.165, 5.511], [3.771, 7.743, 5.133], [7.476, 1.032, 5.774], [2.304, 8.831, 15.449], [8.667, 5.42, 8.187], [8.533, 3.919, 10.69], [2.594, 10.045, 16.474], [7.256, 3.096, 10.121], [5.131, 8.196, 5.92], [1.777, 0.428, 12.725], [7.151, 5.95, 8.068], [3.136, 3.356, 7.077], [10.058, 6.708, 12.927], [9.757, 3.975, 6.165], [1.59, 8.188, 12.115], [4.71, 3.02, 7.049], [4.682, 2.879, 11.298], [1.813, 4.259, 9.291], [0.182, 9.459, 6.127], [2.316, 7.725, 5.83], [6.136, 0.165, 7.797], [9.752, 8.157, 5.79], [8.655, 4.036, 7.354], [6.038, 0.501, 6.237], [3.684, 9.688, 11.489], [9.465, 2.635, 5.36], [0.955, 4.445, 10.666], [4.958, 1.707, 6.111], [1.26, 6.576, 5.41], [10.224, 6.617, 5.975], [4.427, 8.366, 10.867], [8.336, 4.657, 14.727], [5.682, 2.514, 10.106], [6.397, 9.901, 16.377], [5.891, 5.716, 7.079], [1.317, 1.88, 8.378], [0.708, 3.971, 6.882], [6.478, 10.206, 9.358], [7.962, 3.453, 13.677], [0.189, 0.71, 8.537], [9.818, 6.382, 7.546], [9.154, 10.269, 12.346], [0.458, 9.828, 7.703], [9.933, 0.17, 5.411], [5.934, 0.908, 10.275], [9.016, 1.282, 6.128], [1.779, 4.034, 11.959], [6.062, 6.858, 5.905], [10.444, 0.324, 10.072], [9.345, 1.273, 7.748], [4.539, 5.926, 7.97], [3.478, 7.649, 9.769], [2.402, 7.455, 7.44], [9.811, 8.288, 10.757], [9.585, 5.311, 5.237], [2.465, 9.505, 12.553], [8.145, 4.257, 12.222], [4.741, 8.423, 7.491], [4.676, 7.341, 12.059], [9.702, 0.836, 17.872], [5.104, 2.772, 8.593], [9.33, 9.873, 10.815], [5.697, 9.625, 5.414], [1.774, 3.389, 7.947], [0.706, 6.056, 10.714], [5.662, 4.224, 6.479], [8.971, 2.23, 13.757], [3.788, 7.325, 8.247], [8.03, 9.929, 9.778], [4.445, 4.61, 23.427], [7.945, 9.862, 23.445], [6.195, 1.945, 22.33], [7.945, 0.83, 22.053], [2.892, 7.391, 15.9], [2.958, 2.526, 17.45], [6.196, 8.568, 23.814], [4.446, 3.357, 21.842], [7.948, 8.612, 21.86], [7.619, 7.562, 18.129], [8.351, 1.883, 18.049], [6.193, 5.757, 23.859], [6.192, 0.511, 23.866], [2.665, 2.164, 20.04], [6.298, 9.918, 19.601], [2.16, 3.707, 15.858], [4.481, 8.972, 19.701], [6.216, 5.981, 18.844], [4.598, 4.807, 19.142], [4.445, 0.829, 22.045], [9.741, 5.984, 14.725], [7.915, 3.023, 19.707], [4.444, 9.864, 23.442], [0.944, 0.831, 22.046], [0.945, 4.611, 23.432], [4.46, 2.85, 18.97], [4.447, 8.609, 21.858], [6.466, 0.604, 17.863], [7.943, 4.609, 23.43], [3.528, 4.114, 14.323], [2.695, 0.514, 23.863], [6.423, 5.623, 16.962], [4.576, 7.585, 18.201], [1.619, 4.855, 18.787], [2.696, 7.2, 22.339], [9.691, 3.318, 23.805], [9.737, 2.418, 20.275], [1.583, 2.253, 14.649], [2.364, 0.641, 18.079], [1.086, 8.502, 19.727], [9.698, 8.57, 23.815], [7.896, 8.645, 19.726], [6.142, 2.181, 20.102], [2.636, 9.859, 19.717], [7.945, 6.085, 22.047], [9.694, 1.948, 22.334], [6.178, 7.463, 20.29], [9.696, 7.201, 22.34], [2.697, 5.758, 23.86], [2.729, 7.325, 20.112], [8.579, 10.065, 18.388], [9.717, 7.784, 20.18], [0.447, 10.146, 18.505], [2.696, 3.318, 23.798], [0.94, 3.358, 21.848], [9.696, 0.513, 23.867], [2.695, 1.947, 22.328], [7.944, 3.358, 21.845], [0.721, 8.853, 15.086], [9.695, 5.758, 23.86], [0.946, 6.082, 22.046], [0.766, 5.121, 15.611], [0.945, 8.608, 21.858], [1.035, 3.232, 19.638], [0.945, 9.865, 23.441], [6.196, 7.2, 22.338], [6.194, 3.316, 23.799], [2.832, 6.358, 17.965], [3.135, 8.991, 13.993], [1.117, 7.561, 17.931], [4.446, 6.083, 22.041], [2.695, 8.57, 23.812], [5.765, 2.574, 17.441], [7.75, 4.877, 19.381], [2.99, 2.58, 12.754], [9.904, 8.677, 16.874], [6.51, 7.653, 16.15], [3.543, 5.015, 16.687], [5.554, 6.369, 14.621], [3.681, 6.488, 13.857], [4.43, 0.476, 18.47], [8.699, 7.431, 15.555], [0.493, 1.984, 18.064], [6.513, 0.433, 13.173], [9.789, 0.376, 16.288], [10.448, 0.761, 14.115], [10.104, 3.459, 10.612], [7.351, 6.962, 11.782], [6.439, 3.066, 14.014], [5.531, 4.248, 15.629]]}, "structure_after_r2SCAN": {"cell_angstrom": [10.5, 10.5, 29.0], "elements": "Si O O O O O Si Si Si O O Si O O O O Si O Si O O Si Si O O O Si O O Si O O Si Si O Si O Si O O Si Si Si O O O O O Si O O O O O O O O O Si O O O Si O Si O Si O O O Si O Hf Hf Hf O O O O O O O O O O O O Hf Hf Hf O O Hf Hf Hf O Hf Hf O Hf Hf O O O O O Hf O O O Hf Hf O Hf O O O Hf O Hf O O O O O O O O Hf O O O O O O Hf Hf Hf O Hf O O O O O O Y Y Y O O Y O O O Rb O Y O Rb O Y", "tags": "111000101110100101011000000101000111100011001001010100101011011010010101222211222112211111121122212121211122111121112212211112222212212122211122111111111111111111", "positions_angstrom": [[0.403, 7.493, 11.541], [8.747, 5.396, 9.797], [5.792, 8.932, 9.964], [1.648, 9.165, 5.511], [3.771, 7.743, 5.133], [7.476, 1.032, 5.774], [2.591, 9.393, 15.276], [8.667, 5.42, 8.187], [8.589, 4.034, 10.682], [3.01, 10.644, 16.206], [7.37, 3.149, 10.07], [5.131, 8.196, 5.92], [1.935, 0.757, 12.557], [7.151, 5.95, 8.068], [3.136, 3.356, 7.077], [10.216, 6.856, 12.867], [9.757, 3.975, 6.165], [1.622, 8.473, 12.037], [4.71, 3.02, 7.049], [4.87, 3.041, 11.282], [1.831, 4.306, 9.259], [0.182, 9.459, 6.127], [2.316, 7.725, 5.83], [6.136, 0.165, 7.797], [9.752, 8.157, 5.79], [8.655, 4.036, 7.354], [6.038, 0.501, 6.237], [3.699, 9.862, 11.228], [9.465, 2.635, 5.36], [1.02, 4.591, 10.642], [4.958, 1.707, 6.111], [1.26, 6.576, 5.41], [10.224, 6.617, 5.975], [4.453, 8.486, 10.784], [8.453, 4.937, 14.675], [5.791, 2.584, 10.067], [6.838, 10.458, 16.189], [5.891, 5.716, 7.079], [1.317, 1.88, 8.378], [0.708, 3.971, 6.882], [6.521, 10.269, 9.351], [8.073, 3.703, 13.646], [0.189, 0.71, 8.537], [9.818, 6.382, 7.546], [9.228, 10.417, 12.35], [0.458, 9.828, 7.703], [9.933, 0.17, 5.411], [6.006, 0.981, 10.273], [9.016, 1.282, 6.128], [1.865, 4.205, 11.924], [6.062, 6.858, 5.905], [10.49, 0.387, 10.083], [9.345, 1.273, 7.748], [4.539, 5.926, 7.97], [3.508, 7.661, 9.766], [2.402, 7.455, 7.44], [9.826, 8.39, 10.738], [9.585, 5.311, 5.237], [2.546, 9.795, 12.36], [8.14, 4.455, 12.171], [4.741, 8.423, 7.491], [4.71, 7.556, 12.039], [10.132, 1.421, 17.66], [5.104, 2.772, 8.593], [9.361, 9.971, 10.828], [5.697, 9.625, 5.414], [1.774, 3.389, 7.947], [0.82, 6.218, 10.645], [5.662, 4.224, 6.479], [9.116, 2.514, 13.666], [3.788, 7.325, 8.247], [8.069, 10.014, 9.794], [4.886, 5.282, 23.2], [8.386, 10.535, 23.218], [6.636, 2.618, 22.103], [8.386, 1.503, 21.826], [3.195, 7.992, 15.815], [3.422, 3.118, 17.277], [6.638, 9.24, 23.588], [4.887, 4.029, 21.615], [8.39, 9.284, 21.633], [8.046, 8.172, 17.911], [8.798, 2.493, 17.83], [6.634, 6.43, 23.633], [6.633, 1.184, 23.639], [3.102, 2.786, 19.847], [6.714, 10.533, 19.386], [2.44, 4.153, 15.72], [4.908, 9.576, 19.45], [6.625, 6.575, 18.638], [4.99, 5.403, 18.888], [4.886, 1.502, 21.818], [9.88, 6.268, 14.674], [8.347, 3.644, 19.47], [4.886, 10.537, 23.215], [1.386, 1.503, 21.819], [1.386, 5.284, 23.206], [4.896, 3.44, 18.831], [4.888, 9.282, 21.632], [6.911, 1.193, 17.645], [8.384, 5.282, 23.204], [3.773, 4.494, 14.192], [3.136, 1.186, 23.636], [6.817, 6.182, 16.781], [5.022, 8.171, 17.951], [1.997, 5.447, 18.55], [3.138, 7.872, 22.112], [10.132, 3.99, 23.579], [10.171, 3.042, 20.037], [1.836, 2.635, 14.605], [2.804, 1.223, 17.826], [1.506, 9.136, 19.503], [10.139, 9.243, 23.589], [8.303, 9.253, 19.52], [6.593, 2.801, 19.914], [3.072, 10.473, 19.463], [8.387, 6.758, 21.82], [10.135, 2.621, 22.107], [6.594, 8.085, 20.067], [10.138, 7.874, 22.114], [3.138, 6.431, 23.633], [3.17, 7.966, 19.881], [8.996, 10.693, 18.257], [10.139, 8.43, 19.967], [0.874, 10.76, 18.288], [3.137, 3.991, 23.571], [1.381, 4.03, 21.622], [10.137, 1.186, 23.64], [3.136, 2.62, 22.102], [8.386, 4.031, 21.618], [1.006, 9.416, 14.977], [10.136, 6.431, 23.634], [1.388, 6.755, 21.819], [1.025, 5.56, 15.461], [1.386, 9.281, 21.632], [1.467, 3.827, 19.408], [1.386, 10.537, 23.214], [6.637, 7.873, 22.112], [6.635, 3.988, 23.572], [3.21, 6.959, 17.744], [3.328, 9.39, 13.778], [1.464, 8.143, 17.76], [4.887, 6.756, 21.815], [3.136, 9.243, 23.586], [6.21, 3.176, 17.305], [8.182, 5.493, 19.149], [3.208, 2.876, 12.715], [10.164, 9.167, 16.727], [6.815, 8.194, 15.949], [3.828, 5.627, 16.397], [5.837, 6.867, 14.497], [3.874, 6.844, 13.925], [4.865, 1.057, 18.232], [9.006, 7.864, 15.394], [0.933, 2.583, 17.803], [6.666, 0.682, 13.187], [10.111, 0.884, 16.116], [10.665, 1.117, 13.957], [10.166, 3.604, 10.65], [7.381, 7.113, 11.754], [6.574, 3.3, 14.05], [5.854, 4.737, 15.538]]}, "run_times": ["melt and quench of 2 cells with the learned potential PET-MAD, 64 runs (162 atoms): 2,376 to 4,956 s each on 4 vCPUs (AMD EPYC, Intel Xeon).", "r²SCAN relaxation, 126 runs (162 atoms): 130 to 880 s each on 16 vCPUs (AMD EPYC, Intel Xeon).", "HSE06 single point, 4 runs (162 atoms): 788 to 1,684 s each on 16 vCPUs (Intel Xeon)."]}